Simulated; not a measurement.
{"formula": "YCu3Fe4O12", "space_group": "Im-3", "property": "lattice thermal conductivity", "of": {"temperature_K": 300}, "method": {"name": "the phonons' Boltzmann equation with three-phonon, four-phonon and isotope scattering but none by spins, and wave-like tunnelling between branches, on forces from r²SCAN+U", "program": "The DFT code, phono3py 4.13 and FourPhonon 1.3, with our own scripts for the force constants and the isotopes' scattering", "known_error": "In our test of r²SCAN near 300 K on 44 crystals that are bonded in three dimensions, it lay typically 13% above single crystals' measured values and 50% above polycrystals', and one in ten was off by a factor of 2. None of those was a metal or a magnet, or held hydrogen. Our tests used an earlier version of our scripts."}, "notes": ["The conductivity is a mean over directions, for the perfect lattice as it is at 0 K, whether or not that survives to this temperature.", "The force constants were fitted to the forces in 26 randomly displaced supercells, with Born charges found by perturbation theory with PBEsol+U, on the crystal as relaxed in that, with a U of 3.5 eV on Fe.", "The forces are those of the antiferromagnetic state that was calculated, at 0 K. Heat that the spins carry is left out, and so is their scattering of phonons. That scattering would lower the lattice's part, above all where the spins are disordered. In our test at 300 K, MnF₂, MnO and MnTe, and NiO and Fe₂O₃ with a U, came out at 0.7 to 1.4 times their measured conductivities, but Cr₂O₃ at 3.4 times.", "The strongest bonds set the cubic forces' share, which says little of a loosely held atom.", "The carriers' medians are weighted by the heat that each mode carries, and that of the free path needn't be the product of the other two. These medians follow whichever modes still carry the heat, so more scattering can raise them.", "Branches are counted from the lowest at each wavevector.", "The phonons' mesh has 343 wavevectors, and a listed mode's share of the heat is that of all its equivalent wavevectors together. The modes nearest Γ also stand for the longer waves that the mesh misses, so their shares, and those of the lowest frequencies, depend on the mesh.", "Tunnelling between branches is in the conductivity, and is left out of the shares of the heat and of the medians.", "The grains' walls are taken to scatter every phonon.", "The heat capacity and the diffusivity too are the vibrations' alone.", "Wavevectors q are in the reciprocal axes of the conventional cell.", "The remaining notes are on the crystal's structure and ground state.", "The measured crystal that matches it was made under high pressure, and may be only metastable at normal pressure.", "r²SCAN binds monovalent Cu in oxides too weakly against divalent Cu and the metal, by about 0.1 eV for each Cu atom in our test against measurement. So it makes Cu₂O unstable against CuO and Cu, though the real one is stable.", "In our tests on oxides, the gap in r²SCAN with a U missed measured ones by 0.5 eV on average, and was about as often too wide as too narrow.", "r²SCAN+U can choose the wrong magnetic order, or give one to a crystal that really has none."], "structure": {"cell": {"a": 7.366}, "sites": [["Y", "2a", 0, 0, 0], ["Cu", "6b", 0, 0.5, 0.5], ["Fe", "8c", 0.25, 0.25, 0.25], ["O", "24g", 0, 0.1648, 0.3085]], "relaxed_in": "r²SCAN+U (U = 2.5 eV on Fe)", "starting_structure": "a measured one from the Crystallography Open Database"}, "values": {"conductivity_W_per_m_K": null, "isotopically_pure_conductivity_W_per_m_K": null, "conductivity_in_100_nm_grains_W_per_m_K": 3.6, "frequency_below_which_heat_is_carried_in_100_nm_grains_cm-1": {"50%": 102, "90%": 308}, "percent_of_heat_by_the_lowest_three_branches_in_100_nm_grains": 52, "lattice_thermal_diffusivity_mm2_per_s": null, "isochoric_heat_capacity_MJ_per_m3_K": 3.17, "heat_carriers": null, "frequency_below_which_heat_is_carried_cm-1": {"50%": 66, "90%": 239}, "percent_of_heat_by_frequency_cm-1": {"0 to 50": 27, "50 to 100": 41, "100 to 150": 14, "150 to 200": 5, "200 to 250": 4, "250 to 300": 3, "300 to 350": 1, "350 to 400": 1, "over 400": 5}, "percent_of_heat_by_branch": {"1": 13, "2": 37, "3": 20, "4": 2, "5": 1, "6": 9, "7 to 60": 19}, "modes_that_carry_the_most_heat": [{"branch": 2, "at": "q = (1/7, 1/7, 0)", "equivalent_wavevectors": 12, "frequency_cm-1": 38, "speed_km_per_s": 4.1, "lifetime_ps": 48, "percent_of_heat": 21.3}, {"branch": 3, "at": "q = (1/7, 1/7, 0)", "equivalent_wavevectors": 12, "frequency_cm-1": 70, "speed_km_per_s": 7.3, "lifetime_ps": 13, "percent_of_heat": 18.0}, {"branch": 2, "at": "q = (2/7, 0, 0)", "equivalent_wavevectors": 6, "frequency_cm-1": 54, "speed_km_per_s": 4.0, "lifetime_ps": 33, "percent_of_heat": 5.9}, {"branch": 1, "at": "q = (1/7, 1/7, 0)", "equivalent_wavevectors": 12, "frequency_cm-1": 36, "speed_km_per_s": 3.7, "lifetime_ps": 15, "percent_of_heat": 5.3}, {"branch": 1, "at": "q = (2/7, 0, 0)", "equivalent_wavevectors": 6, "frequency_cm-1": 54, "speed_km_per_s": 3.9, "lifetime_ps": 27, "percent_of_heat": 4.5}, {"branch": 6, "at": "q = (2/7, 1/7, 1/7)", "equivalent_wavevectors": 24, "frequency_cm-1": 121, "speed_km_per_s": 6.2, "lifetime_ps": 2.5, "percent_of_heat": 3.7}, {"branch": 2, "at": "q = (2/7, 1/7, 1/7)", "equivalent_wavevectors": 24, "frequency_cm-1": 64, "speed_km_per_s": 3.7, "lifetime_ps": 6.5, "percent_of_heat": 3.4}, {"branch": 2, "at": "q = (2/7, 2/7, 0)", "equivalent_wavevectors": 12, "frequency_cm-1": 75, "speed_km_per_s": 3.7, "lifetime_ps": 8.3, "percent_of_heat": 2.1}], "heat_capacity_weighted_anharmonic_linewidth_percent_of_frequency": 2.9, "cubic_forces_at_classical_thermal_displacements_percent_of_harmonic": 14, "four_phonon_percent_of_heat_carrying_phonons_scattering": null, "tunnelling_percent_of_conductivity": null}, "ground_state": {"method": "r²SCAN+U", "program": "dft", "energy_above_hull_meV_per_atom": 24, "magnetic_order": "antiferromagnetic"}, "notes_on_the_results": {"notes": ["The isotopes' scattering is by Tamura's formula, with each atom's density of modes from our own sum over 16,666 wavevectors, in place of phono3py's widths. The Boltzmann equation's time includes two further solutions that were made as checks.", "The bulk crystal's conductivity isn't settled, since in the relaxation-time approximation it changes by 26% between a coarser mesh of phonons and this one. That goes for the figures that rest on it too, and the value in grains and the shares of the heat are only rough.", "The conductivity would be 12% higher without four-phonon scattering, and unchanged in the relaxation-time approximation.", "Our own correction for the longest sound waves, which phono3py's mesh samples poorly, gives 20% of the conductivity.", "Tunnelling isn't calculated again for the mean values without four-phonon scattering, with one isotope of each element and in grains, but is held at 0.59 W/(m K).", "By the fitted force constants, the lowest optical mode at Γ is 77 cm⁻¹, with 65% of its kinetic energy on Y and 15% on Fe; and the lowest mode of the waves that double the cell, at N, is 76 cm⁻¹, moving the atoms mostly across the wavevector, with 78% of its kinetic energy on Y and 16% on Fe.", "A separate calculation of its harmonic spectrum, by frozen waves, found no imaginary mode at its own wavevectors."]}, "run_times": {"this_property": ["Drawing of randomly displaced supercells: 3 s on 4 vCPUs (AMD EPYC).", "r²SCAN+U single point, 30 runs (spin-polarised): from 55 s (160 atoms, 4 k-points) to 11 min (200 atoms, 12 k-points) on 16 vCPUs (AMD EPYC), summing to 82 min.", "PBEsol+U single point (40 atoms, 3×3×3 k-mesh, spin-polarised): 16 s on 4 vCPUs (AMD EPYC).", "PBEsol+U single point, 2 runs (40 atoms, spin-polarised): 15 s (5×5×5 k-mesh) and 18 s (128 k-points) on 16 vCPUs (AMD EPYC).", "PBEsol+U relaxation (40 atoms, 54 k-points, spin-polarised, 6 steps): 18 s on 16 vCPUs (AMD EPYC).", "PBEsol+U single point with band energies, 2 runs (40 atoms, 5×5×5 k-mesh, spin-polarised): 14 s (bands at 9 k-points) and 28 s (bands at 37 k-points) on 16 vCPUs (AMD EPYC).", "PBEsol+U DFPT permittivity and Born charges with their ground state (40 atoms, 5×5×5 k-mesh, 8×8×8 k-mesh for the field's response in a reduced basis, spin-polarised): 7.2 min on 32 vCPUs (AMD EPYC).", "phono3py and FourPhonon, phonon Boltzmann transport with three-phonon scattering and randomly sampled four-phonon processes, after a fit of force constants to given forces (20 atoms, 343 three-phonon q-points): 3.0 min on 16 vCPUs (AMD EPYC).", "Together these used 27 vCPU-hours."]}}